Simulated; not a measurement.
{"formula": "Cd2TeSe", "space_group": "I-42d", "property": "piezoelectric response", "method": {"name": "r²SCAN+rVV10, from the Berry phases and stresses of strained cells, the Born charges and the vibrations at Γ, at 0 K, with the response to a field in r²SCAN", "program": "dft", "known_error": "In our tests of r²SCAN on three crystals like wurtzite, d₃₃ was 2 to 20% from the measured one, and a soft crystal's coefficients, or those whose electrons' and atoms' parts largely cancel, can be much further off."}, "notes": ["The coefficients are the independent ones of one domain, in Voigt's notation, with x along a and y in the plane of a and b. e is for a held strain, and d for a free crystal.", "The values leave out spin–orbit coupling.", "The remaining notes are on the crystal's structure and ground state.", "Without spin–orbit coupling, a narrow gap in r²SCAN+rVV10 of a compound of Sb, Te, Hg or Tl can be too wide as well as too narrow.", "With spin–orbit coupling a gap in r²SCAN+rVV10 is usually too narrow, so it needn't be nearer the real one than the gap without."], "caution": "Some of these results are doubtful; see the notes after them.", "values": {"largest_longitudinal_e_C_per_m2": 0.17, "largest_longitudinal_d_pC_per_N": 4.1, "largest_shear_d_pC_per_N": 7.3, "size_of_hydrostatic_d_pC_per_N": 0.0, "largest_longitudinal_g_mV_m_per_N": 44.4, "largest_thickness_coupling_k2_percent": 0.4, "largest_shear_thickness_coupling_k2_percent": 1.2, "largest_clamped_film_e31f_C_per_m2": 0.16, "largest_harvesting_figure_GPa": 0.3, "e_C_per_m2": {"e14": -0.15, "e36": -0.14}, "d_pC_per_N": {"d14": -7.3, "d36": -6.8}, "elastic_constants_GPa": {"C11": 58.7, "C12": 42.8, "C13": 43.0, "C33": 58.9, "C44": 20.7, "C66": 20.1}}, "structure": {"cell": {"a": 6.308, "c": 12.609}, "sites": [["Cd", "8d", 0.2721, 0.25, 0.125], ["Te", "4a", 0, 0, 0], ["Se", "4b", 0, 0, 0.5]], "relaxed_in": "r²SCAN+rVV10", "starting_structure": "a calculated one from the Alexandria database"}, "ground_state": {"method": "r²SCAN+rVV10", "program": "dft", "energy_above_hull_meV_per_atom": 7, "magnetic_order": "none"}, "notes_on_the_results": {"notes": ["The longitudinal e is largest in size along (x, y, z) = (0.58, 0.58, 0.58), at −0.17 C/m². Of that, +0.73 comes from the electrons with the atoms held, and −0.90 from the atoms' shifts.", "A plate's most nearly longitudinal thickness vibration has a coupling k² of up to 0.4%, with the plate's normal along (x, y, z) = (0.58, 0.58, 0.57). Along it, the static permittivity with the cell held is 10.3, and the stiffness against stretching is 76 GPa. A shear thickness vibration's k² is up to 1.2%, with the normal along the lattice's [110]. Its motion is along (x, y, z) = (0.00, 0.00, 1.00), with an e of 0.15 C/m² in size and a stiffness at zero field of 20.7 GPa. The static permittivity along that normal is 10.3.", "In a film that its substrate holds in the plane, the transverse coefficient e₃₁,f, which is the charge on its faces for a stretch in the plane, is up to 0.16 C/m² in size, with the film's normal along (x, y, z) = (0.58, 0.58, 0.58). With that normal, e₃₁,f is +0.16 C/m² for any stretch in the plane. Of the +0.16, −0.69 comes from the electrons with the atoms held, and +0.85 from the atoms' shifts. The harvesting figure e₃₁,f²/ε is up to 0.3 GPa, with the normal along (x, y, z) = (0.58, 0.58, 0.58), where the film's relative permittivity is 10.4.", "In size, the largest longitudinal d is 4.1 pC/N, along (x, y, z) = (0.58, 0.58, 0.58). The largest voltage coefficient g of a plate with electrodes on its faces, which is d over the free crystal's permittivity, both along its normal, is 44.4 mV m/N, along (x, y, z) = (0.58, 0.58, 0.58). The largest shear coefficient of any cut is 7.3 pC/N in size, with the field along a, and the shear in the plane normal to the field. The crystal isn't polar, so an equal pressure on all sides gives no polarisation.", "The electrons' and the atoms' parts largely cancel, so e and the figures that follow from it are rough."]}, "run_times": {"this_property": ["r²SCAN+rVV10 finite-difference Γ-point phonons with their ground state (8 atoms, 5×5×5 k-mesh): 56 s on 16 vCPUs (AMD EPYC).", "r²SCAN DFPT permittivity and Born charges with their ground state (8 atoms, 5×5×5 k-mesh, 7×7×7 k-mesh for the density and further k-points of its own for the field's response): 1.8 min on 16 vCPUs (AMD EPYC).", "r²SCAN+rVV10 single point with Berry-phase polarisation, 3 runs (8 atoms, 6×6×6 k-mesh): 66 to 81 s each on 4 vCPUs (AMD EPYC), summing to 3.8 min.", "r²SCAN+rVV10 single point with Berry-phase polarisation, 2 runs (8 atoms, 6×6×6 k-mesh): 47 to 59 s each on 16 vCPUs (AMD EPYC).", "Together these used 87 vCPU-minutes."]}}